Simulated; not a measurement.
{"formula": "CaFeOS", "space_group": "P6_3mc", "property": "orbital make-up of the electronic states", "method": {"name": "r²SCAN, with Löwdin's projections of the states", "program": "our DFT code", "known_error": "In our tests on 61 crystals, our DFT code and VASP agreed within 0.05 eV on a centre and 1 point on a share nine times in ten, but another choice of orbitals often changes a share by 10 to 60% of itself, and typically moves a centre by 0.1 eV, or by 0.3 for an early metal's d and 0.7 for a metal's p."}, "notes": ["Our DFT code projects the states on free atoms' orbitals, made orthogonal by Löwdin's method, and our own script averages over energy, so counts and shares are approximate.", "A shell's centre is the mean energy of the middle 80% of its filled states, over all its element's atoms, and its marks are the means around their 10% and 90% points. Its count includes its share of the bonds, so a formally empty shell has one too.", "What a shell has below the lowest energy that is counted, as in the 2s bands of N, O and F, is left out, so its count can be short.", "Energies are from the valence-band top, and states are counted down to −12 eV. A shell may have gaps between its marks, so its centre is a mean and needn't be a level. Weight in a distant band can pull a mark far out, and the centre too.", "The shares of the highest filled and the lowest empty state are means over any states that are degenerate with them. Those within 0.3 eV can differ, since a flatter band nearby can outweigh that state.", "The rest of the states lies in shells that aren't named, such as most elements' outer s, or in no orbital, as between the atoms. Most metals' empty p shells aren't projected on, so their neighbours' counts and shares take in part of that weight.", "The empty d shell of Ca is projected on for the shares, and not for the counts.", "The d shell of Ca is wide enough to take in part of the neighbours' states, so its weight in the filled states can be too high.", "The remaining notes are on the crystal's structure and ground state.", "r²SCAN can choose the wrong magnetic order, or give one to a crystal that really has none.", "r²SCAN puts the magnetic metals Cr, Fe and Co too low in energy beside many of their compounds, so this crystal's energy above the hull may be too high."], "caution": "The crystal's structure or ground state is in some doubt; see the notes after the results.", "values": {"filled_shells": {"Fe 3d": {"electrons_per_atom": 6.4, "centre_eV": -3.19, "lower_mark_eV": -5.5, "upper_mark_eV": -0.5}, "O 2p": {"electrons_per_atom": 5.3, "centre_eV": -4.19, "lower_mark_eV": -5.6, "upper_mark_eV": -2.3}, "S 3p": {"electrons_per_atom": 5.1, "centre_eV": -4.29, "lower_mark_eV": -5.9, "upper_mark_eV": -1.8}}, "shares_within_0.3_eV_of_the_valence_band_top_percent": {"Fe 3d": 85, "S 3p": 7, "Ca 3d": 2, "O 2p": 2, "the rest": 4}, "shares_within_0.3_eV_of_the_conduction_band_bottom_percent": {"Fe 3d": 76, "Ca 3d": 8, "O 2p": 3, "S 3p": 3, "the rest": 11}, "shares_of_the_highest_filled_state_percent": {"Fe 3d": 77, "S 3p": 13, "O 2p": 4, "the rest": 7}, "shares_of_the_lowest_empty_state_percent": {"Fe 3d": 74, "Ca 3d": 10, "O 2p": 2, "S 3p": 1, "the rest": 12}}, "structure": {"cell": {"a": 3.753, "c": 11.154}, "sites": [["Ca", "2b", "1/3", "2/3", 0], ["Fe", "2a", 0, 0, 0.2342], ["O", "2a", 0, 0, 0.0678], ["S", "2b", "1/3", "2/3", 0.3164]], "relaxed_in": "r²SCAN", "starting_structure": "a measured one from the Crystallography Open Database"}, "ground_state": {"method": "r²SCAN", "program": "our DFT code", "energy_above_hull_meV_per_atom": 44, "magnetic_order": "antiferromagnetic"}, "notes_on_the_results": {"notes": ["The remaining notes are on the crystal's structure and ground state.", "In its magnetic order, a distortion shifts atoms by up to 0.08 Å, which is averaged out in the structure that is given.", "Without a U, the gap in r²SCAN of a compound with moments on an open d shell can be several times too narrow."]}, "run_times": {"this_property": ["Our DFT code, r²SCAN single point with density of states, 2 runs (16 atoms, 120 k-points, 675-point k-mesh for the density of states, spin-polarised): 46 to 53 s each on 16 vCPUs (AMD EPYC).", "Of these, the runs added for the analysis of the shells (methods run: r²SCAN) used 12 vCPU-minutes.", "Of these, the runs added for the analysis of the band edges (methods run: r²SCAN) used 14 vCPU-minutes.", "A calculation may also rest on runs that weren't added for it."]}}